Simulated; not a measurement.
{"formula": "C26H31NO3", "space_group": "P1", "property": "band gap", "method": {"name": "HSE06, without phonons or spin–orbit coupling, but for the values that name the coupling", "program": "dft", "known_error": "In our tests on crystals of molecules or rare-gas atoms, HSE06's gap was 2 to 4.6 eV narrower than our G₀W₀'s and 3.8 narrower than one measured band gap, though 0.3 above one edge of absorption."}, "notes": ["Coordinates of k are in the reciprocal axes of the conventional cell."], "structure": {"cell": {"a": 5.667, "b": 8.793, "c": 11.271, "alpha": 109.18, "beta": 93.99, "gamma": 100.91}, "sites": [["C", "1a", 0, 0, 0], ["C", "1a", -0.0008, 0.0476, 0.4042], ["C", "1a", -0.0009, 0.5068, 0.5205], ["C", "1a", 0.0467, 0.882, 0.8759], ["C", "1a", 0.0487, 0.6366, 0.4573], ["C", "1a", 0.0513, 0.5856, 0.6644], ["C", "1a", 0.0979, 0.1161, 0.532], ["C", "1a", 0.1804, 0.3764, 0.0123], ["C", "1a", 0.2338, 0.1312, 0.0689], ["C", "1a", 0.2499, 0.4937, 0.9563], ["C", "1a", 0.3034, 0.2499, 0.0004], ["C", "1a", 0.4428, 0.4851, 0.8862], ["C", "1a", 0.4904, 0.2385, 0.9258], ["C", "1a", 0.5605, 0.356, 0.8693], ["C", "1a", 0.6045, 0.37, 0.3628], ["C", "1a", 0.613, 0.9558, 0.4628], ["C", "1a", 0.6228, 0.5496, 0.5969], ["C", "1a", 0.6389, 0.8852, 0.2323], ["C", "1a", 0.6671, 0.5032, 0.3034], ["C", "1a", 0.712, 0.0211, 0.5903], ["C", "1a", 0.7281, 0.4227, 0.4993], ["C", "1a", 0.755, 0.9669, 0.3684], ["C", "1a", 0.8137, 0.7813, 0.7895], ["C", "1a", 0.9141, 0.9076, 0.0862], ["C", "1a", 0.9415, 0.5652, 0.3176], ["C", "1a", 0.9557, 0.1026, 0.6254], ["H", "1a", 0.0226, 0.4613, 0.2697], ["H", "1a", 0.0346, 0.1565, 0.7248], ["H", "1a", 0.0312, 0.385, 0.0677], ["H", "1a", 0.0749, 0.494, 0.7082], ["H", "1a", 0.1133, 0.058, 0.3325], ["H", "1a", 0.1061, 0.4144, 0.4847], ["H", "1a", 0.1611, 0.8035, 0.8952], ["H", "1a", 0.1513, 0.9525, 0.8253], ["H", "1a", 0.1559, 0.5934, 0.9704], ["H", "1a", 0.2116, 0.6871, 0.6975], ["H", "1a", 0.2028, 0.2005, 0.1645], ["H", "1a", 0.2449, 0.6843, 0.4693], ["H", "1a", 0.2878, 0.1795, 0.5588], ["H", "1a", 0.3807, 0.0695, 0.0786], ["H", "1a", 0.4076, 0.3335, 0.3598], ["H", "1a", 0.4217, 0.8963, 0.4357], ["H", "1a", 0.4463, 0.8865, 0.2229], ["H", "1a", 0.4996, 0.5797, 0.8457], ["H", "1a", 0.4745, 0.4911, 0.6354], ["H", "1a", 0.5811, 0.137, 0.9122], ["H", "1a", 0.5548, 0.6345, 0.5581], ["H", "1a", 0.5865, 0.608, 0.3495], ["H", "1a", 0.588, 0.4543, 0.2034], ["H", "1a", 0.5991, 0.0088, 0.662], ["H", "1a", 0.6562, 0.7569, 0.1952], ["H", "1a", 0.6615, 0.2594, 0.3056], ["H", "1a", 0.7094, 0.3476, 0.8136], ["H", "1a", 0.7134, 0.313, 0.5267], ["H", "1a", 0.8599, 0.0624, 0.9822], ["H", "1a", 0.9867, 0.6561, 0.2711], ["H", "1a", 0.9713, 0.7422, 0.5057], ["O", "1a", 0.6193, 0.8255, 0.8028], ["O", "1a", 0.7409, 0.9683, 0.15], ["O", "1a", 0.9965, 0.7966, 0.101], ["N", "1a", 0.8289, 0.643, 0.6962]], "relaxed_in": "r²SCAN+rVV10", "starting_structure": "a measured one from the Crystallography Open Database"}, "values": {"band_gap_eV": 5.25, "gap_type": "indirect", "valence_top_at": "zone-boundary point k = (0, 0, 0.5)", "conduction_bottom_at": "zone-boundary point k = (0.5, 0, −0.5)", "least_direct_gap_eV": 5.32, "least_direct_gap_at": "zone-boundary point k = (0.5, 0, −0.5)", "band_gap_with_spin_orbit_eV": 5.25}, "ground_state": {"method": "r²SCAN+rVV10", "program": "dft", "energy_above_hull_meV_per_atom": 128, "band_gap_eV": 4.3, "magnetic_order": "none"}, "notes_on_the_results": {"notes": ["Spin–orbit coupling doesn't change the gap in r²SCAN on this structure, and so is taken not to change HSE06's.", "The remaining notes are on the crystal's structure and ground state.", "Its volume ends 7% smaller than in the measured structure from which it began. The calculation leaves out thermal and zero-point expansion."]}, "run_times": {"this_property": ["HSE06 single point with band energies (61 atoms, 12 k-points, bands at 4 k-points): 45 s on 16 vCPUs (AMD EPYC).", "r²SCAN single point, 2 runs (61 atoms): 12 s (24 k-points) and 35 s (96 k-points) on 16 vCPUs (AMD EPYC).", "r²SCAN single point with band energies, 2 runs (61 atoms, 24 k-points): 34 s (bands at 62 k-points) and 57 s (bands at 114 k-points) on 16 vCPUs (AMD EPYC).", "r²SCAN+SOC single point with band energies (61 atoms, 24 k-points, with a search for the band edges over many further k-points): 2.1 min on 16 vCPUs (AMD EPYC).", "Together these used 83 vCPU-minutes.", "Of these, the runs added for a study of the band edges with spin–orbit coupling (methods run: r²SCAN, r²SCAN+SOC) used 71 vCPU-minutes.", "A calculation may also rest on runs that weren't added for it."]}}